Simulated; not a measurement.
{"formula": "Mn2SnSe4", "space_group": "Pnma", "property": "altermagnetism and spin splitting", "method": {"name": "r²SCAN+rVV10", "program": "dft", "known_error": "Its classing of a given order agreed with a second analysis for all 137 antiferromagnets in our tests, and r²SCAN overstated the largest splitting by 40% in the one metal that we set against photoemission (Yang et al., arXiv:2405.12575)."}, "notes": ["The remaining notes are on the crystal's structure and ground state.", "Without a U, the gap in r²SCAN+rVV10 of a compound with moments on an open d shell can be several times too narrow.", "r²SCAN+rVV10 can choose the wrong magnetic order, or give one to a crystal that really has none."], "structure": {"cell": {"a": 13.452, "b": 7.789, "c": 6.496}, "sites": [["Mn", "4a", 0, 0, 0], ["Mn", "4c", 0.2309, 0.25, 0.5009], ["Sn", "4c", 0.4116, 0.25, 0.0801], ["Se", "4c", 0.081, 0.25, 0.244], ["Se", "4c", 0.4078, 0.25, 0.694], ["Se", "8d", 0.1701, 0.0019, 0.7626]], "relaxed_in": "r²SCAN+rVV10", "starting_structure": "a calculated one from the Materials Project"}, "values": {"is_altermagnet": true, "largest_spin_moment_within_a_sphere_μB": 4.37, "wave_type": "d", "mean_splitting_in_the_top_1_eV_of_filled_states_eV": 0.028, "mean_splitting_in_the_bottom_1_eV_of_empty_states_eV": 0.023, "largest_splitting_in_those_filled_states_eV": 0.174, "is_clearly_below_other_sorts_of_order": true, "best_other_order_less_best_altermagnet_meV_per_magnetic_atom": 4.4}, "ground_state": {"method": "r²SCAN+rVV10", "program": "dft", "energy_above_hull_meV_per_atom": 35, "magnetic_order": "antiferromagnetic"}, "notes_on_the_results": {"notes": ["In the calculated order, spins are parallel out to 4.11 Å, and opposed in all of the Mn1–Mn2 pairs at 4.90 Å and in all of the Mn2–Mn2 pairs at 5.10 Å. An element's sites are numbered as they come in the structure. The real crystal's pattern can be another.", "It is an altermagnet, of d-wave type. No translation or inversion takes one spin's atoms to the other's, but a twofold screw rotation does. So the two spins' bands are split, with a sign that changes across two surfaces through Γ. Of the orders that were searched, the best that isn't an altermagnet lies 4.4 meV per Mn higher. An order that alternates from cell to cell is no altermagnet. For each of the 7 distinct ways to double the cell, the one that is most like this order was also run, with no atom moved from this order's own relaxed structure. The lowest of those, which alternates across the (100) planes, lies 6.7 meV per Mn higher. The energy that is given for the best other order counts the lowest of the doubled cells too.", "The splittings leave out spin–orbit coupling, and are between each band and the same band of the other spin at its k-point. A mean splitting is over a mesh of 251 k-points that is skewed to keep off the planes where symmetry allows no splitting. The largest splitting found in the top 1 eV of the filled states is 0.17 eV, between −0.40 and −0.23 eV from the valence top, at a point near k = (0.16, 0.25, 0.17). Bands are paired in order of energy, which understates a splitting where they cross. Here k is in the reciprocal axes of the conventional cell."]}, "run_times": {"this_property": ["r²SCAN+rVV10 single point with band energies (28 atoms, 72 k-points, bands at 125 k-points, spin-polarised): 2.5 min on 16 vCPUs (AMD EPYC).", "r²SCAN+rVV10 single point, 8 runs (spin-polarised): from 28 s to 95 s (both of those: 56 atoms, 16 k-points) on 16 vCPUs (AMD EPYC), summing to 8.1 min.", "Together these used 2.8 vCPU-hours."]}}